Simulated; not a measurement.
{"formula": "Cu2ZnSiSe4", "space_group": "Pmn2_1", "property": "pair of antisites", "of": {"defect": "Cu and Zn on each other's sites", "charge": 0}, "method": {"name": "r²SCAN supercell, relaxed in a fixed cell", "program": "dft", "known_error": "It wasn't checked against measurement; in seven tests a larger cell changed it by up to 0.34 eV, and may change it by more where the two atoms aren't neighbours or leave their sites."}, "notes": ["Two nearby atoms of unlike elements, from among Cu, Si and Zn, were exchanged in a supercell of 64 atoms that repeats every 12.1 Å, and all atoms were relaxed in the fixed cell.", "Only the neutral defect was calculated, though in a crystal with a gap a charged one may cost less.", "The remaining notes are on the crystal's structure and ground state.", "r²SCAN puts Cu's and Ag's filled d levels too high, so such a compound's gap is typically 0.6 to 1.1 eV too narrow, and can close."], "structure": {"cell": {"a": 7.738, "b": 6.772, "c": 6.452}, "sites": [["Cu", "4b", 0.2478, 0.1732, 0], ["Zn", "2a", 0, 0.3484, 0.4898], ["Si", "2a", 0, 0.6687, 0.9899], ["Se", "2a", 0, 0.3493, 0.8726], ["Se", "2a", 0, 0.6813, 0.3471], ["Se", "4b", 0.2399, 0.8369, 0.8703]], "relaxed_in": "r²SCAN", "starting_structure": "a calculated one from the Materials Project"}, "values": {"energy_to_exchange_two_nearby_atoms_eV": 0.18}, "ground_state": {"method": "r²SCAN", "program": "dft", "energy_above_hull_meV_per_atom": 4, "magnetic_order": "none"}, "notes_on_the_results": {"notes": ["The cheapest pair is Cu–Zn (3.78 Å), whose exchange takes 0.18 eV.", "The mean distance to the atoms that were nearest to each site goes from 2.41 to 2.46 Å with Zn on Cu's site (4 Se) and from 2.47 to 2.42 Å with Cu on Zn's site (4 Se).", "The crystal's gap in r²SCAN is 0.92 eV, and the swap leaves no level deep in it, and no free electrons or holes.", "A learned potential (PET-OMat) gave DFT its first guesses, and found no other low minimum by pushing the atoms around this pair, leaving aside any in which it goes back. Also relaxed: Cu–Zn (3.99 Å), 0.02 eV higher; Cu–Zn (3.88 Å), 0.03 eV higher; Cu–Zn (4.04 Å), 0.05 eV higher. Further pairs were relaxed only with that potential, which puts Si–Zn (3.89 Å), Si–Zn (3.87 Å), Cu–Si (3.87 Å) and 2 more higher, though it can misrank them."]}, "run_times": {"this_property": ["The learned potential PET-OMat, relaxations of a supercell with an antisite pair (64 atoms, 9 defect positions): 27 s on 16 vCPUs (AMD EPYC).", "r²SCAN relaxation in a fixed cell, 5 runs (64 atoms, 2×2×2 k-mesh): from 54 s to 70 s (both of those: 4 steps) on 16 vCPUs (AMD EPYC), summing to 5.2 min.", "r²SCAN single point, 12 runs (64 atoms): from 67 s (2×2×2 k-mesh, spin-polarised) to 2.4 min (3×3×3 k-mesh) on 16 vCPUs (AMD EPYC), summing to 20 min.", "r²SCAN single point, 2 runs (16 atoms): 23 s (32 k-points) and 51 s (108 k-points) on 4 vCPUs (Intel Xeon).", "Together these used 7.0 vCPU-hours.", "Its runs, timed or not, include those on the perfect crystal."]}}